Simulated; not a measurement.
{"formula": "KCoF6", "space_group": "R-3m", "property": "Bader charges", "method": {"name": "r²SCAN+U (U = 2.3 eV on Co), with Bader's analysis of the density", "program": "our DFT code", "known_error": "In our tests on over 100 crystals, our DFT code's and VASP's mean charges of an element differed by 0.01 e in the median, and by about 0.3 e at most, in perchlorates, where our DFT code's match a calculation with all the electrons."}, "notes": ["A Bader charge is not an oxidation state: in a salt it's usually smaller, and in an alloy it also counts how the atoms share the space.", "Our own script averages the atoms' charges, and gives any maximum of the density on a bond between two like atoms of a non-metal or metalloid to those atoms.", "The remaining notes are on the crystal's structure and ground state.", "In our tests on five chlorides and bromides, the gap in r²SCAN with a U was up to 1.5 eV too narrow. We have tested no fluoride, whose gap may be several eV too narrow.", "r²SCAN+U can choose the wrong magnetic order, or give one to a crystal that really has none."], "values": {"mean_charges_e": {"K": 0.93, "Co": 2.13, "F": -0.51}, "mean_basin_volumes_Å3": {"K": 18.5, "Co": 5.7, "F": 14.3}}, "structure": {"cell": {"a": 7.356, "c": 7.026}, "sites": [["K", "3a", 0, 0, 0], ["Co", "3b", 0, 0, 0.5], ["F", "18h", 0.1116, 0.8884, 0.6451]], "relaxed_in": "r²SCAN+U (U = 2.3 eV on Co)", "starting_structure": "a calculated one from the Open Quantum Materials Database"}, "ground_state": {"method": "r²SCAN+U", "program": "our DFT code", "energy_above_hull_meV_per_atom": 0, "magnetic_order": "antiferromagnetic"}, "run_times": {"this_property": ["Our DFT code, r²SCAN+U single point with Bader charges (16 atoms, 175 k-points, spin-polarised): 33 s on 4 vCPUs (Intel Xeon)."]}}